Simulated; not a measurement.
{"formula": "ZnGa2Te4", "space_group": "I-42m", "property": "orbital make-up of the electronic states", "method": {"name": "r²SCAN+rVV10, with Löwdin's projections of the states", "program": "our DFT code", "known_error": "In our tests on 61 crystals, our DFT code and VASP agreed within 0.05 eV on a centre and 1 point on a share nine times in ten, but another choice of orbitals often changes a share by 10 to 60% of itself, and typically moves a centre by 0.1 eV, or by 0.3 for an early metal's d and 0.7 for a metal's p."}, "notes": ["Our DFT code projects the states on free atoms' orbitals, made orthogonal by Löwdin's method, and our own script averages over energy, so counts and shares are approximate.", "A shell's centre is the mean energy of the middle 80% of its filled states, over all its element's atoms, and its marks are the means around their 10% and 90% points. Its count includes its share of the bonds, so a formally empty shell has one too.", "In our tests against measurement (in arXiv:1505.05245 and arXiv:2007.11150), r²SCAN put the d states of Zn and Cd 1.6 to 3.2 eV too high.", "Energies are from the valence-band top, and states are counted down to −17 eV. A shell may have gaps between its marks, so its centre is a mean and needn't be a level. Weight in a distant band can pull a mark far out, and the centre too.", "The shares of the highest filled and the lowest empty state are means over any states that are degenerate with them. Those within 0.3 eV can differ, since a flatter band nearby can outweigh that state.", "The rest of the states lies in shells that aren't named, such as most elements' outer s, or in no orbital, as between the atoms. Most metals' empty p shells aren't projected on, so their neighbours' counts and shares take in part of that weight.", "These states are calculated without spin–orbit coupling, which would split Te 5p.", "The remaining notes are on the crystal's structure and ground state.", "Without spin–orbit coupling, a narrow gap in r²SCAN+rVV10 of a compound of Sb, Te, Hg or Tl can be too wide as well as too narrow.", "With spin–orbit coupling a gap in r²SCAN+rVV10 is usually too narrow, so it needn't be nearer the real one than the gap without."], "caution": "The crystal's structure or ground state is in some doubt; see the notes after the results.", "structure": {"cell": {"a": 5.905, "c": 12.02}, "sites": [["Zn", "2a", 0, 0, 0], ["Ga", "4d", 0, 0.5, 0.25], ["Te", "8i", 0.232, 0.232, 0.3836]], "relaxed_in": "r²SCAN+rVV10", "starting_structure": "a calculated one from the Alexandria database"}, "values": {"filled_shells": {"Zn 3d": {"electrons_per_atom": 10.0, "centre_eV": -7.03, "lower_mark_eV": -7.2, "upper_mark_eV": -6.8}, "Ga 4s": {"electrons_per_atom": 1.2, "centre_eV": -7.13, "lower_mark_eV": -11.9, "upper_mark_eV": -4.4}, "Ga 4p": {"electrons_per_atom": 1.9, "centre_eV": null, "lower_mark_eV": null, "upper_mark_eV": -1.7}, "Te 5s": {"electrons_per_atom": 1.7, "centre_eV": -11.08, "lower_mark_eV": -12.1, "upper_mark_eV": -6.6}, "Te 5p": {"electrons_per_atom": 4.4, "centre_eV": -2.54, "lower_mark_eV": -5.6, "upper_mark_eV": -0.7}}, "shares_within_0.3_eV_of_the_valence_band_top_percent": {"Te 5p": 92, "Ga 4p": 3, "Te 5s": 1, "Zn 3d": 1, "the rest": 2}, "shares_within_0.3_eV_of_the_conduction_band_bottom_percent": {"Te 5p": 45, "Ga 4s": 37, "Ga 4p": 5, "Te 5s": 4, "the rest": 8}, "shares_of_the_highest_filled_state_percent": {"Te 5p": 95, "Ga 4p": 1, "Zn 3d": 1, "Te 5s": 1, "the rest": 2}, "shares_of_the_lowest_empty_state_percent": {"Te 5p": 50, "Ga 4s": 39, "the rest": 10}}, "ground_state": {"method": "r²SCAN+rVV10", "program": "our DFT code", "energy_above_hull_meV_per_atom": 7, "magnetic_order": "none"}, "notes_on_the_results": {"notes": ["Part of Ga 4p lies far down, among the s bands, which pull its lower mark down to −11.4 eV, and can pull its centre too, which comes out at −4.84 eV, so neither is given as a value.", "The remaining notes are on the crystal's structure and ground state.", "The crystal lies 7 meV per atom above another structure of this formula, one from the Materials Project in space group I-4."]}, "run_times": {"this_property": ["Our DFT code, r²SCAN+rVV10 single point with density of states (7 atoms, 6×6×6 k-mesh, 11×11×11 k-mesh for the density of states): 21 s on 16 vCPUs (AMD EPYC)."]}}